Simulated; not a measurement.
{"material": "amorphous B₇₅H₂₅ at 1.286 g/cm³", "nominal_atomic_percent": {"B": 75.0, "H": 25.0}, "how_its_cells_were_made": "Learned potentials (NEPs) cooled 6 melts of about 120 atoms (starting temperature 1700 to 2200 K) at 3.8 to 19 K/ps, at the stated density. Of several coolings of each, the amorphous one of lowest energy was annealed by the learned potential PET-MAD. The amorphous ones were 6 from NEP89. VASP, in r²SCAN+rVV10 without spin, then relaxed each glass's atoms at 0 K. Springs hindered gas molecules from forming while it was hot. The density is an input. So fast a quench leaves far more dangling bonds than a real film has, and the composition may really crystallise or unmix.", "remarks": ["Some of these results are doubtful; see the notes after them."], "cell": "Number 1 of 3. One cell's values scatter about the glass's.", "atoms_in_the_cell": {"B": 90, "H": 30}, "structure": {"method": "A learned potential's quench, last relaxed in r²SCAN+rVV10 by our DFT code.", "cubic_cell_side_angstrom": 10.901, "positions_angstrom": {"B": [[2.81, 10.65, 1.67], [1.69, 2.72, 4.72], [0.48, 1.52, 4.36], [4.85, 3.63, 2.42], [3.22, 8.19, 5.51], [4.22, 0.64, 2.44], [3.61, 5.14, 0.1], [9.91, 1.56, 5.47], [5.48, 6.49, 1.99], [2.3, 0.77, 0.27], [5.2, 1.61, 10.87], [4.31, 5.19, 1.7], [4.44, 5.35, 4.57], [7.14, 6.18, 4.49], [4.51, 2.86, 10.29], [4.48, 10.14, 1.35], [3.77, 0.87, 9.99], [6.09, 0.9, 2.87], [10.15, 1.3, 9.55], [3.51, 1.03, 8.24], [0.19, 2.98, 5.9], [2.12, 0.27, 5.8], [4.97, 2.28, 5.21], [7.24, 2.22, 3.25], [10.7, 1.98, 2.44], [5.62, 6.39, 5.42], [9.04, 2.39, 2.96], [0.87, 8.09, 7.69], [2.85, 2.5, 7.55], [4.85, 10.21, 5.51], [3.11, 3.72, 10.28], [2.3, 9.1, 8.27], [1.75, 6.39, 7.22], [9.91, 3.77, 2.42], [2.62, 1.99, 5.89], [1.9, 3.7, 8.71], [0.54, 1.19, 8.4], [1.04, 4.32, 4.91], [6.33, 3.65, 3.26], [6.27, 4.66, 4.86], [3.52, 7.87, 9.01], [1.48, 5.43, 5.99], [1.19, 8.14, 10.37], [2.65, 7.47, 10.72], [0.41, 6.36, 8.36], [2.75, 10.48, 7.48], [4.25, 7.08, 4.73], [10.25, 4.56, 5.06], [3.29, 9.92, 5.98], [4.8, 3.69, 4.22], [3.08, 6.17, 9.76], [3.19, 2.21, 0.31], [5.07, 10.76, 10.7], [1.17, 6.39, 10.09], [3.33, 10.26, 10.89], [2.49, 9.1, 10.01], [1.59, 2.24, 3.02], [5.53, 0.68, 1.33], [2.75, 1.5, 1.94], [6.68, 1.2, 4.5], [3.29, 6.28, 8.03], [1.01, 2.64, 7.49], [5.01, 0.69, 4.22], [8.92, 3.91, 3.94], [9.81, 1.04, 3.8], [5.68, 6.95, 3.76], [10.87, 7.72, 9.3], [3.54, 4.49, 3.22], [8.5, 2.05, 4.55], [7.03, 6.4, 2.75], [4.27, 1.92, 6.7], [3.96, 6.27, 3.05], [1.89, 5.39, 8.62], [0.22, 4.78, 3.41], [6.26, 4.84, 1.92], [6.36, 10.49, 4.93], [0.7, 3.54, 2.24], [0.97, 1.24, 10.18], [7.51, 4.82, 3.63], [0.13, 10.82, 9.4], [4.42, 2.21, 1.61], [0.48, 2.61, 9.27], [2.74, 7.81, 7.23], [3.76, 0.78, 5.34], [1.89, 1.07, 7.37], [0.83, 9.3, 9.28], [9.26, 3.23, 5.63], [4.33, 0.11, 6.94], [1.92, 3.93, 3.46], [1.73, 2.83, 10.29]], "H": [[6.52, 4.16, 5.91], [0.18, 5.93, 3.09], [5.89, 6.69, 6.53], [3.05, 7.52, 0.93], [9.71, 7.77, 9.56], [9.84, 0.75, 6.33], [4.21, 5.69, 7.57], [8.64, 3.54, 6.6], [7.95, 6.73, 5.16], [9.57, 10.82, 3.49], [5.45, 7.28, 1.11], [10.34, 5.74, 8.07], [9.03, 1.61, 9.79], [0.68, 5.7, 0.03], [0.99, 3.81, 1.11], [8.09, 2.16, 2.13], [1.13, 0.18, 4.97], [10.71, 1.27, 1.49], [9.43, 4.29, 1.47], [2.26, 8.45, 4.81], [4.91, 9.15, 1.85], [0.21, 8.52, 6.8], [4.67, 8.19, 9.08], [2.07, 9.93, 2.26], [7.07, 9.56, 4.71], [7.86, 7.09, 2.26], [3.06, 7.03, 2.88], [5.85, 10.22, 9.99], [6.82, 4.54, 0.91], [9.94, 5.57, 5.62]]}}, "density": {"method": "It's an input.", "g_per_cm3": 1.29}, "pressure": {"method": "The static pressure at that density, in r²SCAN+rVV10 by our DFT code.", "known_error": "It was within 1.5 GPa of VASP's in 19 films. It depends on the quench, and isn't a prediction of a deposited film's stress.", "gpa": -1.6}, "thermal_conductivity": {"method": "Calculated by the harmonic theory of Allen and Feldman, in r²SCAN+rVV10 without spin, by our plane-wave PAW DFT code. That relaxed the cell's atoms again at its volume, to 0.003 eV/Å, and found its force constants by perturbation theory, at 500 eV and the k-point (¼, ¼, ¼). They were interpolated to 4×4×4 wavevectors, with the long-ranged forces of the Born charges. A mode's diffusivity sums its couplings to the others by the heat flux, and we gave that sum's delta function a Gaussian's standard deviation of 2 meV, which is four spacings of the lower half of the modes. The modes have Bose–Einstein statistics, and the structure is frozen at every temperature. Anharmonicity, the long free paths of sound waves, any electrons' heat and a film's interfaces are left out.", "known_error": "It failed its check, and can read far too low. For 17 films of silicon nitride, silicon and carbon at room temperature, it gave a median 0.7 of the measured value, and 0.4 to 1.0 for eight in ten. It told them apart no better than one constant does. Hydrogenated silicon came out at a third of the measured value, and a bulk diamond-like carbon at under a tenth. Three carbon films read 0.8 to 1.5 at room temperature, and 0.4 to 0.9 at 100 K.", "cautions": ["Some of these results are doubtful; see the notes after them."], "at_300_k_w_per_m_k": 0.507, "along_x_y_and_z_at_300_k_w_per_m_k": [0.435, 0.537, 0.551], "by_temperature_w_per_m_k": {"100 K": 0.212, "150 K": 0.305, "200 K": 0.386, "250 K": 0.453, "300 K": 0.507, "400 K": 0.583, "500 K": 0.63, "600 K": 0.66}, "notes_on_the_results": {"cautions": ["In this cell, halving or doubling the Gaussian changes the value at 100 K by 20%."]}}, "dielectric_response": {"method": "Perturbation theory in r²SCAN+rVV10 by our DFT code, on a shifted 2×2×2 mesh, with the ions' part from the harmonic modes at Γ. One soft mode can dominate that part in a cell.", "known_error": "These weren't checked against measurements, and defect levels in a quenched cell's gap can inflate them. In 16 cells the electronic constant was a median 7% above that of a method in VASP, and the static one 11%.", "electronic_dielectric_constant": 6.06, "static_dielectric_constant": 8.13, "mean_born_charges_e": {"B": 0.07, "H": -0.22}}, "notes_on_the_results": {"remarks": ["At this density 3 of the 6 melts ended with a large hole, or with no network that runs through the cell in all three directions, and are left out.", "The cells that count have small voids, as 2% of their volume lies over 2.5 Å from any atom."]}, "run_times": ["r²SCAN+rVV10 relaxation, perturbation theory with a field and Allen–Feldman sums in our DFT code (120 atoms): 595 s on 16 vCPUs (AMD EPYC)."]}